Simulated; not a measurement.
{"material": "amorphous SiO₂/largely crystalline HfO₂ with an oxide layer of 75% Ce and 25% Ga", "family": "dipole layers between amorphous silica and largely crystalline hafnia", "design": {"dopant": "Ce", "codopant": "Ga", "share": 25}, "added_cations_1e14_per_cm2": {"Ce": 5.44, "Ga": 1.81}, "method": "Learned potentials made this structure. NEP89 quenched the two films, and PET-MAD relaxed them, and then, with every mass set to 25 u, melted the middle of the stack at 5000 K, held it at 3200 K for 4.5 ps, cooled it to 1400 K in 9 ps and then to 100 K, and relaxed it. r²SCAN at 500 eV (PAW, Γ point, dipole correction) then relaxed it for up to 12 steps, towards 0.12 eV/Å. Atoms tagged 0 stayed where the potentials put them, and those tagged 2 moved as one body. The undoped stacks' and crystalline oxides' values were calculated beforehand in the DFT code, with the same PAW files. A threshold shift is the vacuum step of a blank, which is the same stack with a layer of HfO₂, less this stack's.", "check_against_measurements": "This method missed its check: for six elements, differences between mean shifts were 0.32 V off, where 0.25 was allowed and predicting no change gives 0.44. That supports a large change's direction, and not its size. The other quantities are unchecked. No measured shift was compared for Ce. No measured shift was compared for Ga.", "limits": "There is no silicon channel, gate metal or fixed charge, and the layer was put at the interface by hand. The potentials have no explicit long-range electrostatics. PET-MAD's energies favour large dipoles more than r²SCAN's do, so it probably exaggerates differences between layers. The slab's free faces can set its gap. The melt's height is fixed by an assumed volume for each oxide, which the added thickness mostly repeats.", "note": "This is one small glass. Its step scatters from glass to glass by 0.6 to 1.2 V, depending on the layer, so only the mean of many is a prediction. A state's shares are as the DFT code divides it among the atoms, and another division would give other shares.", "zero_of_the_shifts": "The blank only adds HfO₂ to HfO₂, which should shift nothing, yet its vacuum step lies 0.26 ± 0.05 V from that of the stack with no layer, for an unknown cause. So the zero of these shifts is unsure by about that much, and those from the blank were mostly more negative than the measured ones.", "threshold_shift_of_all_cells_V": {"mean": -0.463, "standard_error": 0.065, "cells": 123, "mean_from_the_stack_with_no_layer": -0.201}, "r2SCAN": {"vacuum_step_hafnia_less_silica_eV": -1.412, "slab_gap_eV": 1.51, "highest_filled_state_shares": {"O": 0.94, "Si": 0.0, "Hf": 0.04, "Ce": 0.02, "Ga": 0.0}, "lowest_empty_state_shares": {"O": 0.03, "Si": 0.0, "Hf": 0.0, "Ce": 0.97, "Ga": 0.0}, "threshold_shift_V": 0.322, "largest_force_left_eV_per_angstrom": 0.098, "dopants": {"Ce": {"effective_coordination_number": 4.62, "oxygen_bond_angstrom": 2.206, "share_of_its_oxygens_on_Si": 0.17, "share_of_its_oxygens_on_Hf": 0.57}, "Ga": {"effective_coordination_number": 3.99, "oxygen_bond_angstrom": 1.863, "share_of_its_oxygens_on_Si": 0.25, "share_of_its_oxygens_on_Hf": 0.38}}, "Si_O_Si_bridges": 44, "oxygens_on_one_Si": 8, "O_O_bonds": 0}, "structure_from_the_learned_potentials": {"cell_angstrom": [10.5, 10.5, 29.0], "elements": "O O O Si O O Si Si O O O O O O Si O O Si Si O O O Si O O Si Si Si Si O O O Si Si O O O O O O O O O Si O Si O O O O O O Si Si Si O Si O Si O Si O O Si O Si Si O O O O O O O Hf Hf O O O Hf O O O Hf O Hf Hf O O O O Hf O Hf O O Hf O Hf O Hf O O Hf O Hf O O O O O O Hf O O O O Hf Hf Hf O O O O O Hf O Hf O O O Hf Hf Hf O O Hf O Hf O O O O O O O Ce O Ce O O O O O Ce O O O Ce Ce O O Ga Ce O Ga O", "tags": "01010100010011000111100111110000001010000111001100110011100000001111001121211112211112222111111121111222212212222111221122211112121121122122112111111111111111111111111", "positions_angstrom": [[1.491, 1.993, 8.673], [2.607, 3.722, 10.386], [9.067, 2.102, 5.167], [1.925, 7.761, 11.517], [9.126, 8.83, 7.325], [8.741, 6.24, 11.436], [10.117, 4.784, 8.049], [3.852, 3.66, 6.336], [1.049, 8.034, 7.391], [4.946, 8.309, 10.186], [8.272, 7.332, 5.324], [5.706, 0.946, 7.894], [7.148, 2.398, 9.299], [0.323, 10.09, 8.984], [5.2, 6.271, 6.951], [8.322, 10.027, 5.129], [3.523, 3.583, 7.896], [0.724, 0.98, 9.728], [3.79, 3.834, 11.532], [3.494, 4.878, 12.666], [4.644, 1.592, 17.212], [2.605, 4.09, 5.424], [10.39, 8.672, 8.327], [1.658, 0.821, 11.049], [9.345, 4.323, 13.157], [6.505, 2.975, 10.651], [4.662, 8.534, 11.767], [8.159, 5.004, 12.344], [1.323, 4.971, 5.798], [8.034, 4.657, 5.521], [4.728, 7.453, 5.945], [4.507, 6.543, 8.398], [7.152, 0.854, 8.645], [3.943, 8.838, 6.241], [0.914, 6.482, 11.418], [4.949, 4.838, 6.246], [10.145, 4.984, 9.637], [9.481, 3.463, 7.345], [6.614, 1.457, 5.448], [8.233, 0.871, 7.426], [0.058, 4.29, 5.059], [7.478, 10.264, 9.75], [3.704, 2.301, 12.229], [3.824, 7.888, 9.076], [1.112, 4.947, 7.426], [1.286, 8.006, 5.779], [9.893, 1.612, 10.432], [3.931, 1.546, 9.777], [4.82, 10.1, 5.814], [6.773, 6.34, 7.212], [7.647, 3.791, 11.401], [5.802, 8.009, 12.78], [9.26, 3.594, 5.728], [5.319, 1.043, 6.304], [2.911, 2.694, 9.121], [4.81, 6.472, 14.762], [4.443, 1.152, 11.301], [9.29, 6.03, 7.409], [9.034, 8.709, 5.7], [0.013, 8.662, 5.051], [8.076, 6.075, 6.328], [2.578, 8.879, 5.39], [1.52, 6.485, 5.301], [8.101, 0.973, 5.803], [4.357, 10.15, 11.888], [10.068, 6.366, 10.516], [6.175, 6.829, 13.921], [9.983, 7.712, 9.596], [3.565, 8.89, 7.82], [4.25, 2.17, 5.908], [3.392, 9.417, 15.26], [6.039, 1.59, 11.435], [6.902, 5.402, 23.243], [7.92, 0.532, 15.943], [4.19, 5.64, 23.343], [2.165, 8.673, 19.455], [3.08, 1.603, 19.63], [9.133, 2.916, 15.712], [3.389, 7.637, 12.229], [4.307, 1.737, 23.382], [8.214, 0.288, 23.385], [4.566, 6.686, 18.283], [6.96, 4.064, 19.979], [5.72, 8.923, 18.855], [9.785, 2.792, 18.954], [6.972, 7.33, 22.556], [1.408, 3.596, 21.774], [5.269, 7.352, 23.776], [10.488, 3.52, 23.362], [5.606, 8.7, 16.858], [1.144, 10.383, 19.824], [1.171, 1.701, 18.836], [0.878, 5.354, 17.882], [8.353, 0.948, 18.946], [8.336, 1.283, 20.965], [1.804, 1.585, 16.948], [9.565, 9.11, 23.178], [9.735, 5.974, 15.6], [2.906, 5.378, 18.599], [0.023, 7.926, 19.137], [6.239, 5.372, 18.613], [8.031, 8.088, 23.949], [8.317, 6.212, 21.412], [9.18, 5.139, 22.937], [5.698, 1.986, 21.949], [3.438, 1.326, 15.563], [2.721, 2.146, 22.301], [4.901, 5.427, 21.528], [6.56, 4.563, 16.838], [2.336, 5.052, 22.78], [2.985, 0.029, 23.542], [8.49, 9.043, 21.468], [6.392, 3.908, 21.795], [1.228, 4.011, 14.388], [3.148, 9.33, 21.261], [0.356, 9.251, 15.416], [10.264, 6.799, 23.422], [4.18, 8.966, 23.012], [2.993, 4.951, 14.661], [3.832, 7.572, 16.372], [4.638, 3.687, 23.857], [5.498, 0.047, 23.503], [8.025, 3.327, 22.841], [1.805, 1.115, 14.268], [1.671, 3.832, 19.727], [8.649, 7.742, 19.742], [4.506, 4.082, 18.927], [9.392, 1.831, 22.719], [9.838, 1.237, 13.267], [0.213, 0.382, 23.33], [2.27, 6.719, 20.214], [4.879, 1.99, 19.057], [6.834, 0.147, 21.877], [10.099, 4.697, 19.202], [3.821, 9.386, 18.701], [2.884, 7.38, 23.238], [1.694, 0.25, 21.809], [10.027, 0.584, 17.87], [1.3, 6.857, 22.031], [5.805, 8.801, 21.609], [0.385, 1.887, 21.254], [0.024, 5.151, 21.264], [0.842, 8.826, 22.145], [7.907, 9.399, 18.771], [3.205, 5.45, 16.624], [7.027, 2.113, 18.124], [1.027, 2.225, 12.629], [2.112, 7.064, 15.001], [10.216, 0.877, 15.686], [6.883, 5.539, 13.22], [5.185, 3.942, 10.69], [1.226, 8.839, 12.519], [2.181, 7.75, 17.598], [6.045, 0.344, 19.804], [6.752, 2.624, 16.06], [7.199, 7.647, 14.85], [7.66, 10.001, 13.074], [6.641, 7.241, 19.531], [0.208, 7.277, 16.712], [6.512, 9.698, 14.995], [2.408, 7.93, 9.924], [3.831, 3.205, 15.092], [9.959, 4.335, 14.873], [8.647, 0.169, 11.582], [8.637, 5.941, 18.615], [1.839, 8.832, 14.307], [5.425, 1.022, 14.82]]}, "structure_after_r2SCAN": {"cell_angstrom": [10.5, 10.5, 29.0], "elements": "O O O Si O O Si Si O O O O O O Si O O Si Si O O O Si O O Si Si Si Si O O O Si Si O O O O O O O O O Si O Si O O O O O O Si Si Si O Si O Si O Si O O Si O Si Si O O O O O O O Hf Hf O O O Hf O O O Hf O Hf Hf O O O O Hf O Hf O O Hf O Hf O Hf O O Hf O Hf O O O O O O Hf O O O O Hf Hf Hf O O O O O Hf O Hf O O O Hf Hf Hf O O Hf O Hf O O O O O O O Ce O Ce O O O O O Ce O O O Ce Ce O O Ga Ce O Ga O", "tags": "01010100010011000111100111110000001010000111001100110011100000001111001121211112211112222111111121111222212212222111221122211112121121122122112111111111111111111111111", "positions_angstrom": [[1.491, 1.993, 8.673], [2.591, 3.726, 10.36], [9.067, 2.102, 5.167], [1.93, 7.776, 11.481], [9.126, 8.83, 7.325], [8.74, 6.304, 11.395], [10.117, 4.784, 8.049], [3.852, 3.66, 6.336], [1.049, 8.034, 7.391], [4.947, 8.346, 10.159], [8.272, 7.332, 5.324], [5.706, 0.946, 7.894], [7.174, 2.407, 9.258], [0.312, 10.092, 8.988], [5.2, 6.271, 6.951], [8.322, 10.027, 5.129], [3.523, 3.583, 7.896], [0.717, 0.987, 9.706], [3.815, 3.88, 11.455], [3.547, 4.974, 12.54], [4.626, 1.655, 17.046], [2.605, 4.09, 5.424], [10.39, 8.672, 8.327], [1.646, 0.849, 11.03], [9.366, 4.333, 13.033], [6.516, 3.021, 10.579], [4.673, 8.582, 11.735], [8.166, 5.05, 12.27], [1.323, 4.971, 5.798], [8.034, 4.657, 5.521], [4.728, 7.453, 5.945], [4.507, 6.543, 8.398], [7.152, 0.854, 8.645], [3.943, 8.838, 6.241], [0.932, 6.479, 11.425], [4.949, 4.838, 6.246], [10.16, 4.989, 9.639], [9.481, 3.463, 7.345], [6.614, 1.457, 5.448], [8.233, 0.871, 7.426], [0.058, 4.29, 5.059], [7.459, 10.269, 9.755], [3.733, 2.364, 12.185], [3.831, 7.887, 9.064], [1.112, 4.947, 7.426], [1.286, 8.006, 5.779], [9.897, 1.674, 10.367], [3.93, 1.549, 9.758], [4.82, 10.1, 5.814], [6.773, 6.34, 7.212], [7.644, 3.862, 11.308], [5.83, 8.048, 12.72], [9.26, 3.594, 5.728], [5.319, 1.043, 6.304], [2.907, 2.691, 9.106], [4.833, 6.542, 14.674], [4.471, 1.2, 11.278], [9.29, 6.03, 7.409], [9.034, 8.709, 5.7], [0.013, 8.662, 5.051], [8.076, 6.075, 6.328], [2.578, 8.879, 5.39], [1.52, 6.485, 5.301], [8.101, 0.973, 5.803], [4.401, 10.201, 11.872], [10.092, 6.378, 10.508], [6.213, 6.87, 13.86], [10.011, 7.718, 9.592], [3.565, 8.89, 7.82], [4.25, 2.17, 5.908], [3.397, 9.526, 15.122], [6.061, 1.656, 11.402], [6.909, 5.466, 23.03], [7.904, 0.635, 15.827], [4.196, 5.703, 23.13], [2.167, 8.74, 19.266], [3.064, 1.668, 19.441], [9.184, 2.981, 15.58], [3.39, 7.714, 12.214], [4.313, 1.8, 23.169], [8.22, 0.352, 23.172], [4.565, 6.742, 18.113], [6.99, 4.139, 19.777], [5.717, 8.979, 18.716], [9.751, 2.86, 18.753], [6.978, 7.394, 22.343], [1.414, 3.659, 21.56], [5.275, 7.416, 23.562], [10.494, 3.584, 23.149], [5.631, 8.764, 16.706], [1.152, 10.438, 19.614], [1.156, 1.77, 18.661], [0.846, 5.421, 17.681], [8.334, 1.032, 18.733], [8.342, 1.34, 20.743], [1.797, 1.663, 16.775], [9.571, 9.174, 22.965], [9.749, 6.047, 15.391], [2.884, 5.434, 18.434], [0.023, 7.965, 18.97], [6.236, 5.435, 18.425], [8.037, 8.152, 23.736], [8.324, 6.276, 21.198], [9.187, 5.203, 22.723], [5.704, 2.05, 21.736], [3.435, 1.387, 15.414], [2.727, 2.21, 22.087], [4.907, 5.49, 21.315], [6.552, 4.622, 16.655], [2.342, 5.116, 22.566], [2.991, 0.092, 23.329], [8.496, 9.107, 21.254], [6.398, 3.972, 21.581], [1.266, 4.092, 14.225], [3.161, 9.387, 21.038], [0.354, 9.333, 15.281], [10.27, 6.863, 23.209], [4.186, 9.03, 22.799], [3.037, 5.031, 14.539], [3.83, 7.66, 16.266], [4.644, 3.751, 23.644], [5.504, 0.111, 23.289], [8.032, 3.39, 22.628], [1.782, 1.215, 14.13], [1.651, 3.891, 19.502], [8.64, 7.812, 19.544], [4.511, 4.141, 18.752], [9.398, 1.895, 22.506], [9.83, 1.346, 13.172], [0.219, 0.446, 23.116], [2.278, 6.774, 20.016], [4.864, 2.061, 18.887], [6.84, 0.21, 21.663], [10.068, 4.762, 19.0], [3.81, 9.403, 18.441], [2.89, 7.444, 23.025], [1.7, 0.314, 21.596], [10.027, 0.638, 17.705], [1.306, 6.921, 21.818], [5.811, 8.864, 21.396], [0.396, 1.95, 21.028], [0.027, 5.205, 21.049], [0.848, 8.89, 21.932], [7.891, 9.46, 18.572], [3.202, 5.506, 16.475], [6.993, 2.206, 17.945], [1.037, 2.351, 12.517], [2.13, 7.147, 14.864], [10.207, 0.95, 15.534], [6.895, 5.564, 13.161], [5.186, 3.967, 10.577], [1.202, 8.886, 12.417], [2.161, 7.764, 17.443], [6.026, 0.405, 19.608], [6.742, 2.671, 15.874], [7.245, 7.691, 14.767], [7.684, 10.036, 13.027], [6.642, 7.292, 19.361], [0.18, 7.347, 16.564], [6.498, 9.742, 14.871], [2.415, 7.892, 9.895], [3.835, 3.266, 14.925], [10.004, 4.396, 14.742], [8.666, 0.244, 11.546], [8.639, 6.026, 18.386], [1.842, 8.902, 14.191], [5.44, 1.111, 14.676]]}, "run_times": ["melt and quench of 2 cells with the learned potential PET-MAD, 64 runs (167 atoms): 2,063 to 5,001 s each on 4 vCPUs (AMD EPYC, Intel Xeon).", "r²SCAN relaxation, 128 runs (167 atoms): 434 to 13,799 s each on 16 vCPUs (AMD EPYC, Intel Xeon).", "HSE06 single point, 4 runs (167 atoms): 563 to 1,136 s each on 16 vCPUs (AMD EPYC, Intel Xeon)."]}